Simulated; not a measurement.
{"formula": "LaIrIn2", "space_group": "Cmcm", "property": "dilute substitutional solute", "of": {"solute": "Cr"}, "method": {"name": "r²SCAN supercell, relaxed in a fixed cell and corrected for its strain", "program": "dft", "known_error": "In pure non-magnetic metals, plain r²SCAN missed 22 measured heats of solution by 0.13 eV on average and up to 0.5, 32 changes of volume by 0.6 Å³ and up to 3.8, with transition metals' the worst, and 18 bindings with a vacancy by 0.07 eV and up to 0.2, and all three heats at saturation were 0.3 to 0.7 eV too high; no compound was checked."}, "notes": ["One atom of Cr took the place of one of In or Ir or La in a supercell of 48 atoms that repeats every 10.3 Å, and the atoms were relaxed in the fixed cell. Each of three unlike sites was calculated.", "The values leave out spin–orbit coupling."], "values": {"replaces": "In", "heat_of_solution_from_its_element_eV": 0.46, "chemical_potential_of_the_replaced_atom_for_that_heat_from_its_element_eV": -0.48, "heat_of_solution_at_saturation_eV": 0.46, "change_of_volume_Å3_per_solute_atom": -4.7, "solute_moment_μB": 3.6}, "structure": {"cell": {"a": 4.465, "b": 10.285, "c": 8.14}, "sites": [["La", "4c", 0, 0.0648, 0.25], ["Ir", "4c", 0, 0.7865, 0.25], ["In", "8f", 0, 0.3504, 0.051]], "relaxed_in": "r²SCAN", "starting_structure": "a calculated one from the Materials Project"}, "ground_state": {"method": "r²SCAN", "program": "dft", "energy_above_hull_meV_per_atom": 0, "magnetic_order": "none"}, "notes_on_the_results": {"notes": ["Its heat of solution on In is 0.46 eV, counted from antiferromagnetic bcc Cr (space group Im-3m). That is for the growth of the host that favours the solute most, with a chemical potential, counted from the element at 0 K, of −0.48 eV for In, in equilibrium with solid LaIrIn from Alexandria. The heat would be 1.18 eV on Ir and 1.31 eV on La, in the growth that favours each. So those differences needn't be site preferences. The Cr prefers the site of In to that of La by 1.02 eV where the host is grown poorest in In, the site of In to that of Ir by 0.59 eV where it is poorest in Ir, and the site of In to that of La by 0.69 eV where it is poorest in La. None of the compounds of Cr that were calculated would form first in that growth, so the heat at saturation is the same. The higher the heat at saturation, the less dissolves. r²SCAN puts the magnetic metal Cr too low in energy beside many of its compounds, so a heat that is counted from it may be some tenths of an eV too high, above all where the solute loses its moment.", "With the Cr on In, relaxing moves the nearest atoms: 3 Ir by under 0.01 Å on average; 4 In by 0.05 Å inwards; 1 La by 0.03 Å outwards. The Cr ends 0.17 Å off the site, and as nearest neighbours has 3 Ir at 2.78 Å, 4 In at 3.03 to 3.30 Å and 1 La at 3.21 Å. By the cell's stress and the host's bulk modulus, each atom of Cr would shrink the crystal by 4.7 Å³, or 20% of a mean atom's volume. The Cr has a moment of 3.64 μB. A real solute's may fluctuate or be screened, which this calculation can't show, and its size and heat depend on it. The cell has a net moment of 4.07 μB, along the solute's.", "On Ir the Cr would change the volume by +5.9 Å³, has a moment of 3.70 μB, and has 6 In at 2.83 to 2.88 Å and 3 La at 3.02 to 3.26 Å. On La it would change the volume by −12.0 Å³, has a moment of 3.99 μB, and has 3 Ir at 2.82 to 3.19 Å and 6 In at 3.20 to 3.40 Å.", "No site between the atoms was calculated. Each cell was relaxed again after the Cr had been pushed 0.3 Å off its place, so that no symmetry could hold it. That gained no more than 0.02 eV. A lower form may still have been missed. Zero-point motion and the entropy of vibrations are left out."]}, "run_times": {"this_property": ["Choice of a supercell: 4 s on 16 vCPUs (AMD EPYC).", "r²SCAN single point, 9 runs: from 38 s (8 atoms, 864 k-points) to 6.7 min (48 atoms, 144 k-points, spin-polarised) on 16 vCPUs (AMD EPYC), summing to 20 min.", "r²SCAN relaxation in a fixed cell, 12 runs (48 atoms, 16 k-points): from 33 s (4 steps) to 3.0 min (spin-polarised, 5 steps) on 16 vCPUs (AMD EPYC), summing to 21 min.", "Together these used 11 vCPU-hours.", "Its runs, timed or not, include those on the perfect crystal, but not any shared ones behind its elements' energies and its competing phases."]}}